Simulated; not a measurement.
{"step": "H in the O vacancy → the vacancy + H on a nearby anion, in a cell of charge +1", "site": "a vacancy of O", "place": "2.6 Å into the amorphous InGaZnO₄ from interface 2, amorphous InGaZnO₄ over amorphous HfO₂", "stack": "amorphous HfO₂ on amorphous InGaZnO₄", "series": ["the reactions of one O vacancy (at O102, a vacancy of O) in a stack of amorphous HfO₂ on amorphous InGaZnO₄, by the reagent", "the step H in the O vacancy → the vacancy + H on a nearby anion, in a cell of charge +1, at the O vacancy of amorphous InGaZnO₄ in a stack of amorphous HfO₂ on amorphous InGaZnO₄, by its depth at interface 2, amorphous InGaZnO₄ over amorphous HfO₂", "H in the O vacancy → the vacancy + H on a nearby anion, in a cell of charge +1, at the vacancy that O102 leaves in a stack of amorphous HfO₂ on amorphous InGa₃Zn₂O₈, and in stacks made from the same glass, by the channel's share of In among In and Ga"], "model": "The clean cell has 260 atoms and is 11.0 × 11.0 Å in the plane. It repeats 14 Å of amorphous InGaZnO₄ and 12 Å of amorphous HfO₂, with no vacuum. The periodic stack has 14 Å of amorphous InGaZnO₄ and 12 Å of amorphous HfO₂, with two abrupt interfaces and no hydrogen. Both glasses were melted and quenched together, with walls to keep their cations from mixing, on the learned potential NEP89, and then annealed on the learned potential PET-MAD, while a restraint kept the layers from polarising along the normal. This one was chosen from 8 that r²SCAN relaxed, by their energies, gaps, built-in fields and odd coordinations. r²SCAN aged it by keeping whichever of 280 local disturbances lowered it, and relaxed its atoms and its period at a fixed area. It is one model of many possible local structures.", "method": "Plane-wave PAW DFT in our DFT code, with waves that fade out about a cutoff of 510 eV and end at 561, the one k-point (¼, ¼, ¼) and 0.01 eV of Gaussian smearing. A model of springs sketched routes for this step, with its possible partners and the sides from which they meet. A learned potential followed those, and proposed 4 routes. The meta-GGA r²SCAN took a single point at each one's top, and relaxed the ends of each, with all atoms free in a fixed lattice. It ran a climbing-image nudged elastic band of five inner images on 2 of them, and the one with about the lowest top is given, with a preference for the named bonds and for low ends. The screened hybrid HSE06 then relaxed that route's ends and band again. The values in the double range-separated hybrid HISS are single points on HSE06's structures. A charge's periodic images are removed by this study's own solution of Komsa and Pasquarello's model for layered dielectrics. A band edge is the bulk's in the same functional, lined up by the potential in its layer. Every functional's start, top and end were solved with a search for lower electronic states. This is one step at one site of one model, and another mechanism can be lower. The energies have no vibrations, tunnelling or temperature.", "known_errors": "Against 10 measured activation energies of H₂'s reaction with dangling bonds and of the H's loss, with zero-point terms, HSE06 was 0.35 eV off on average (16% of their size). That missed our marks, but beat predicting no change between like cases. The others' mean misses were: HISS 0.36 eV (17%), r²SCAN 0.39 eV (18%). At the Si and Ge of a channel, its barriers counted from H₂ in the gas were on average 0.33 eV too low (21%), and its energies to free an H atom 0.48 eV too high (18%). Some of the measured barriers count from H₂ dissolved in the oxide, which could move that first error by 0.1 eV (6%) either way. Those are all in Si, SiGe, SiC or SiO₂, and no other material's, passivant's or step's energy was checked. In 162 cases drawn at random, a wider search from another seed found a top over 0.1 eV lower in r²SCAN for 11, by up to 1.05 eV (65% of its barrier). In 124 cases, VASP's r²SCAN barrier on the same structures differed by 0.01 eV on average (0.9%).", "notes": ["The two paths differ in whether Zn53–O99 changes, so some of the functionals' spread may come from that."], "conventions": "The reaction energy is the end's less the start's. Each is this route's own local minimum, with the reactants or the products side by side, and their lowest form can lie well under it. Atoms keep their numbers in the clean stack, but for added ones and the site's own H, which follow those, and z runs across the layers. Each near atom is given in one periodic image, so a bond may cross the cell's edge. An IAO charge is an atom's charge in our DFT code's intrinsic atomic orbitals. This thin cell's gap is wider than the bulk's, so it can hold a carrier on atoms that it would leave in a thick layer.", "bonds_in_HSE06": {"broken": ["Ga13–H261", "In39–O204", "Zn52–O96", "Zn53–O99"], "formed": ["Zn52–O220", "O96–H261"]}, "barrier_eV": {"HSE06": 1.65, "HISS": 1.95, "r²SCAN": 1.62}, "reverse_barrier_eV": {"HSE06": 1.54, "HISS": 1.67, "r²SCAN": 1.42}, "reaction_energy_eV": {"HSE06": 0.11, "HISS": 0.28, "r²SCAN": 0.19}, "agreement_of_the_functionals": {"spread_of_the_barrier": "0.33 eV, or 20% of HSE06's barrier", "all_give_the_reaction_energy_one_sign": true}, "paths": {"HSE06": {"distance_along_it_angstrom": [0.0, 0.74, 1.53, 2.32, 3.12, 4.09, 4.89], "uncorrected_energy_eV": [0.0, 0.01, 0.33, 1.64, 0.55, 0.14, 0.1], "lengths_angstrom": {"Ga13–H261": [1.7, 1.7, 1.68, 2.07, 2.68, 3.2, 3.37], "In39–O204": [2.45, 2.93, 2.92, 2.93, 2.99, 3.02, 2.82], "Zn52–O96": [2.14, 2.13, 2.19, 2.22, 2.35, 2.68, 2.81], "Zn52–O220": [2.48, 2.43, 2.27, 2.16, 2.1, 2.09, 2.1], "Zn52–H261": [2.09, 2.2, 2.3, 2.2, 2.46, 2.98, 3.15], "Zn53–O99": [2.27, 2.12, 2.1, 2.1, 2.12, 2.18, 2.69], "O96–H261": [2.92, 2.89, 2.38, 1.4, 0.97, 0.96, 0.97]}}, "r²SCAN": {"distance_along_it_angstrom": [0.0, 0.71, 1.41, 2.16, 2.9, 3.68, 4.55], "uncorrected_energy_eV": [0.0, 0.04, 0.4, 1.61, 0.68, 0.28, 0.19], "lengths_angstrom": {"Ga13–H261": [1.7, 1.68, 1.7, 2.08, 2.66, 3.09, 3.37], "In39–O204": [2.41, 2.76, 2.82, 2.86, 2.91, 2.95, 2.76], "Zn52–O96": [2.14, 2.14, 2.19, 2.22, 2.34, 2.59, 2.8], "Zn52–O220": [2.47, 2.38, 2.26, 2.16, 2.1, 2.1, 2.1], "Zn52–H261": [2.05, 2.19, 2.29, 2.21, 2.45, 2.87, 3.16], "O96–H261": [2.9, 2.83, 2.33, 1.4, 0.98, 0.97, 0.97]}}}, "hydrogen's_vibrations_in_r²SCAN": {"moving_atoms_with_all_others_held": ["H261"], "harmonic_modes_per_cm": {"start": [668, 875, 1396], "top": ["1435i", 859, 1076], "end": [797, 892, 3540]}, "zero_point_energy_to_add_eV": {"barrier": {"H": -0.062, "D": -0.044}, "reverse_barrier": {"H": -0.204, "D": -0.144}, "reaction_energy": {"H": 0.142, "D": 0.1}}}, "rates": {"about": "Estimates as (kT/h) exp(−barrier/kT), with any zero-point term above, and with no entropy or tunnelling. They are for atoms that already lie as at that end, so the supply of a reactant isn't in them. A barrier under 0.15 eV has none, nor has a path with no top between its ends, or an end that is held or that lies over a dip. The isotope ratio is from the harmonic partition functions of the modes above. An error of 0.1 eV is a factor of 18 at 125 °C, and of 6 at 400 °C.", "forward at 125 °C": {"log10_per_second": {"HSE06": -7.2, "HISS": -11.0, "r²SCAN": -6.8}, "spread_in_decades": 4.2, "rate_over_that_with_D_for_every_moving_H": 1.8}, "forward at 400 °C": {"log10_per_second": {"HSE06": 1.3, "HISS": -1.0, "r²SCAN": 1.5}, "spread_in_decades": 2.5, "rate_over_that_with_D_for_every_moving_H": 1.6}, "reverse at 125 °C": {"log10_per_second": {"HSE06": -4.0, "HISS": -5.6, "r²SCAN": -2.5}, "spread_in_decades": 3.1, "rate_over_that_with_D_for_every_moving_H": 5.9}, "reverse at 400 °C": {"log10_per_second": {"HSE06": 3.1, "HISS": 2.2, "r²SCAN": 4.0}, "spread_in_decades": 1.8, "rate_over_that_with_D_for_every_moving_H": 2.9}}, "electrons_in_HSE06": {"gap of amorphous InGaZnO₄, eV": 2.62, "start": {"iao_charges": {"H261": -0.27, "Ga13": 0.88, "Zn52": 1.5, "In36": 1.2, "In39": 1.17, "O96": -1.41}}, "top": {"iao_charges": {"H261": 0.07, "Ga13": 0.65, "Zn52": 1.49, "In36": 1.17, "In39": 1.1, "O96": -1.22}, "localised orbitals over the valence edge of amorphous InGaZnO₄": [{"eV": 1.39, "spin": "both", "filling": 1.0, "largest_shares": {"H261": 0.23, "O96": 0.16, "Ga13": 0.13, "O110": 0.08}}]}, "end": {"iao_charges": {"H261": 0.36, "Ga13": 0.69, "Zn52": 1.46, "In36": 0.86, "In39": 1.14, "O96": -1.09}, "localised orbitals over the valence edge of amorphous InGaZnO₄": [{"eV": 1.63, "spin": "both", "filling": 1.0, "largest_shares": {"Ga13": 0.17, "In36": 0.16, "O222": 0.12, "Zn52": 0.08}}]}}, "ends_in_HSE06": {"start": [{"atom": "H261", "bonds_angstrom": {"Ga13": 1.704}}, {"atom": "Ga13", "bonds_angstrom": {"H261": 1.704, "O110": 1.893, "O231": 1.919, "O107": 1.931, "O222": 2.056}}, {"atom": "Zn52", "bonds_angstrom": {"O215": 1.958, "O70": 2.03, "O96": 2.135, "O124": 2.186}, "bond_angles_degrees": [82.9, 87.0, 87.8, 92.3, 120.0, 170.0]}, {"atom": "In36", "bonds_angstrom": {"O69": 2.02, "O220": 2.038, "O222": 2.141, "O181": 2.143}, "bond_angles_degrees": [99.4, 105.2, 107.3, 110.5, 115.2, 117.0]}, {"atom": "In39", "bonds_angstrom": {"O125": 2.101, "O225": 2.11, "O61": 2.132, "O70": 2.159, "O204": 2.45}}, {"atom": "O96", "bonds_angstrom": {"Zn49": 1.914, "Zn50": 1.982, "Zn46": 1.993, "Zn52": 2.135}, "bond_angles_degrees": [82.1, 85.7, 87.8, 104.3, 165.4, 169.8]}], "end": [{"atom": "H261", "bonds_angstrom": {"O96": 0.966}}, {"atom": "Ga13", "bonds_angstrom": {"O110": 1.916, "O107": 1.942, "O231": 1.957, "O222": 2.1}, "bond_angles_degrees": [79.6, 85.1, 92.8, 94.0, 112.3, 151.5]}, {"atom": "Zn52", "bonds_angstrom": {"O215": 1.962, "O70": 2.017, "O220": 2.1, "O124": 2.203}, "bond_angles_degrees": [80.8, 81.7, 92.8, 93.4, 120.1, 144.8]}, {"atom": "In36", "bonds_angstrom": {"O69": 2.065, "O220": 2.109, "O181": 2.262, "O222": 2.274}, "bond_angles_degrees": [94.2, 96.1, 98.5, 109.7, 122.6, 124.0]}, {"atom": "In39", "bonds_angstrom": {"O61": 2.102, "O225": 2.106, "O125": 2.12, "O70": 2.148, "O181": 2.376}}, {"atom": "O96", "bonds_angstrom": {"H261": 0.966, "Zn49": 2.028, "Zn46": 2.043, "Zn50": 2.074}, "bond_angles_degrees": [89.8, 97.3, 99.3, 99.7, 114.4, 146.7]}]}, "near_atoms_in_HSE06_angstrom": {"start": {"H261": [0.89, 0.52, 0.7], "O96": [-1.57, -0.96, 0.14], "Ga13": [0.83, 2.11, 0.1], "Zn52": [-0.11, -1.03, 1.7], "Zn49": [-1.98, 0.82, 0.71], "O110": [-0.96, 1.99, -0.52], "In39": [1.39, -1.42, -1.48], "O70": [1.01, -2.22, 0.49], "Zn50": [-0.92, -2.8, -0.18], "Zn53": [-1.26, 1.37, -2.33], "O204": [0.1, 0.09, -2.91], "O125": [-0.32, -2.43, -2.18], "O215": [-1.43, -0.13, 2.83], "O107": [2.19, 2.12, -1.26], "Zn46": [-2.98, -1.39, -1.2], "O206": [-0.52, 2.59, 2.34], "O181": [3.4, -0.56, -0.16], "In36": [3.02, 0.47, 1.68], "O222": [2.32, 2.49, 1.46], "O220": [2.0, -0.72, 2.97], "O99": [-2.61, -0.38, -2.84], "O124": [-0.02, -2.76, 3.03], "O103": [-2.33, -3.55, 1.17], "In37": [2.0, -3.02, 2.37], "O81": [-4.58, -1.27, -0.01], "Zn54": [-3.97, -2.5, 1.5]}, "top, those over 0.1 Å from the start": {"H261": [0.0, 0.0, 0.0], "O96": [-1.19, -0.73, 0.1], "Ga13": [0.78, 1.91, -0.06], "Zn52": [0.04, -1.07, 1.93], "Zn49": [-1.9, 0.96, 0.85], "O110": [-1.06, 2.05, -0.59], "In39": [1.52, -1.48, -1.34], "O70": [1.06, -2.35, 0.59], "Zn53": [-1.38, 1.33, -2.34], "O204": [-0.02, 0.22, -3.17], "O125": [-0.23, -2.35, -2.15], "Zn46": [-2.9, -1.32, -1.14], "O206": [-0.65, 2.49, 2.31], "O222": [2.25, 2.35, 1.39], "O220": [1.9, -0.68, 2.95], "O99": [-2.7, -0.27, -2.72], "O103": [-2.26, -3.45, 1.17], "In37": [2.01, -3.17, 2.37], "O81": [-4.49, -1.27, 0.06]}, "end, those over 0.1 Å from the start": {"H261": [-1.07, -0.44, -0.88], "O96": [-1.6, -0.81, -0.16], "Ga13": [0.91, 2.08, 0.17], "Zn52": [0.24, -0.87, 1.95], "Zn49": [-1.95, 0.89, 0.89], "O110": [-0.91, 1.92, -0.43], "In39": [1.55, -1.52, -1.41], "O70": [0.97, -2.15, 0.57], "Zn53": [-1.15, 1.66, -2.33], "O204": [-0.02, 0.22, -2.98], "O125": [-0.26, -2.34, -2.16], "O215": [-1.39, -0.1, 2.71], "Zn46": [-3.18, -1.43, -1.3], "O181": [3.43, -0.64, -0.25], "In36": [2.8, 0.51, 1.59], "O222": [2.35, 2.74, 1.55], "O220": [2.04, -0.82, 3.04], "O99": [-2.7, -0.47, -2.91], "O103": [-2.28, -3.4, 1.16]}}, "other_routes_in_r²SCAN": ["Its top lies 0.09 eV over the given one's."], "run_times": ["r²SCAN relaxation in our DFT code (260 atoms): 120 s on 16 vCPUs (AMD EPYC).", "r²SCAN single point with a search for lower states in our DFT code, 4 runs (260 atoms): 162 to 370 s each on 32 vCPUs (AMD EPYC, Intel Xeon).", "sketches of the reaction's routes from a model of springs: 6 s on 2 vCPUs (AMD EPYC).", "searches for saddles and their ends with a learned potential, and not DFT (260 atoms): 56 s on one shared H100.", "r²SCAN single point in our DFT code, 4 runs (260 atoms): 69 to 108 s each on 16 vCPUs (AMD EPYC, Intel Xeon).", "r²SCAN relaxation of a reaction's end in our DFT code, 8 runs (260 atoms): 170 to 382 s each on 16 vCPUs (AMD EPYC, Intel Xeon).", "r²SCAN elastic band in our DFT code, 2 runs (260 atoms): 701 to 871 s each on 32 vCPUs (AMD EPYC, Intel Xeon).", "HSE06 relaxation in our DFT code (260 atoms): 395 s on 32 vCPUs (AMD EPYC).", "HSE06 single point with a search for lower states in our DFT code (260 atoms): 70 s on one H100.", "HSE06 relaxation of a reaction's end in our DFT code, 2 runs (260 atoms): 21 to 23 s each on one H200.", "HSE06 elastic band in our DFT code (260 atoms): 135 s on one H200.", "HSE06 single point with a search for lower states in our DFT code, 3 runs (260 atoms): 61 to 65 s each on one H200.", "HISS single point with a search for lower states in our DFT code, 4 runs (260 atoms): 84 to 98 s each on one H200.", "r²SCAN displacements of hydrogen in our DFT code, 3 runs (260 atoms): 240 to 570 s each on 16 vCPUs (AMD EPYC, Intel Xeon)."]}